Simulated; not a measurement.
{"formula": "KCd(NO2)3", "space_group": "R3", "property": "second-order optical susceptibility", "method": {"name": "r²SCAN perturbation theory to third order, for the electrons at low frequency with the ions held", "program": "The DFT code, with our own scripts for the figures over directions", "known_error": "In our tests on 17 crystals with gaps over 1.5 eV in r²SCAN, a main entry was typically 15% from the one measured with infrared light and at worst 3 times it, in NaNO₂, and small entries were far rougher."}, "notes": ["The response has local fields but no excitons, and keeps r²SCAN's own gap, which is about 2.7 eV on its k-mesh, though a mesh can miss the band edges.", "d is half of χ⁽²⁾, in Voigt's notation with x along a and z along c. Symmetry, and Kleinman's at low frequency, gives the entries that aren't listed, and all change sign in the inverted crystal.", "A powder's d is Kurtz and Perry's root mean square over orientations, which ignores phase matching. The largest d is a size, without its sign.", "Miller's ratio is the powder's d over the cube of the mean linear susceptibility.", "The remaining notes are on the crystal's structure and ground state.", "The gap in r²SCAN is typically 20 to 30% too narrow, by our tests."], "caution": "The crystal's structure or ground state is in some doubt; see the notes after the results.", "structure": {"cell": {"a": 7.589, "c": 9.032}, "sites": [["K", "3a", 0, 0, 0], ["Cd", "3a", 0, 0, 0.4726], ["N", "9b", 0.1676, 0.3882, 0.317], ["O", "9b", -0.0004, 0.2331, 0.289], ["O", "9b", 0.1146, 0.7385, 0.4253]], "relaxed_in": "r²SCAN", "starting_structure": "a measured one from the Crystallography Open Database"}, "values": {"powder_d_pm_per_V": 4.96, "largest_d_with_pump_and_harmonic_polarised_alike_pm_per_V": 7.63, "light_polarised_for_that_d": "along c", "d_pm_per_V": {"d33": -7.63, "d31": -2.95, "d22": -0.28, "d11": 0.22}, "refractive_indices_for_light_polarised": {"across c": 1.648, "along c": 1.647}, "miller_ratio_pm_per_V": 0.981}, "ground_state": {"method": "r²SCAN", "program": "dft", "energy_above_hull_meV_per_atom": 112, "magnetic_order": "none"}, "notes_on_the_results": {"notes": ["The remaining notes are on the crystal's structure and ground state.", "Learned potentials relaxed some other structures of this formula and put them higher, and DFT didn't calculate them, so one may still be lower."]}, "run_times": {"this_property": ["r²SCAN DFPT Raman tensors and χ⁽²⁾ with their ground state (11 atoms, 5×5×5 k-mesh, further k-points of its own for the field's response): 49 s on 16 vCPUs (Intel Xeon)."]}}